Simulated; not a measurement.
{"formula": "Cu3Ir4O12", "space_group": "Im-3", "property": "magnetocrystalline anisotropy and orbital moments", "method": {"name": "r²SCAN with spin–orbit coupling, by second variation with a local stand-in for r²SCAN's exchange–correlation kernel in the spins' response", "program": "dft", "known_error": "On 20 ferromagnetic metals in our tests, given their measured structures and orders, it had the measured easy direction for 15 and the anisotropy constant within a factor of two for 10, but another order can reverse its sign."}, "notes": ["These values belong to the calculated collinear order, which may well not be the real one, and another order would have others.", "The finest k-mesh has 216 points, with 118 empty bands and a smearing of 0.1 eV.", "By its cubic symmetry the crystal has no anisotropy of second order.", "The remaining notes are on the crystal's structure and ground state.", "The magnetic orders were compared without spin–orbit coupling, which is strong on Ir, and can change which is lowest.", "r²SCAN+U can choose the wrong magnetic order, or give one to a crystal that really has none."], "caution": "The crystal's structure or ground state is in some doubt; see the notes after the results.", "structure": {"cell": {"a": 7.408}, "sites": [["Cu", "6b", 0, 0.5, 0.5], ["Ir", "8c", 0.25, 0.25, 0.25], ["O", "24g", 0, 0.1822, 0.3135]], "relaxed_in": "r²SCAN+U (U = 3 eV on Cu)", "starting_structure": "a calculated one from the Alexandria database"}, "values": {"anisotropy_constant_MJ_per_m3": null}, "ground_state": {"method": "r²SCAN+U", "program": "dft", "energy_above_hull_meV_per_atom": 62, "magnetic_order": "ferromagnetic", "kind_of_order_is_decided_in_this_method": false}, "notes_on_the_results": {"notes": ["None of the figures below is given as a value, since it is an oxide or a halide that comes out as a metal, which is often false and then spoils the anisotropy.", "Spin–orbit coupling is added to the collinear state by second variation. In r²SCAN the spin moments within atomic spheres are Cu 0.51, Ir 0.53, O 0.23 μB. This calculation leaves out the U, so its moments and gap differ from the ground state's. The net spin moment gives μ₀M = 0.42 T.", "Orbital moments within atomic spheres, in second variation, with the spins along a, and positive where parallel to the atom's spin: Cu 0.052; Ir 0.038; O 0.011 μB.", "The remaining notes are on the crystal's structure and ground state.", "The magnetic order is undecided, since the lowest states are too close to rank with confidence.", "The crystal comes out as a metal with its U, which suits insulators: a U favours moments, and an order of charges or orbitals that would open a gap can be missed."]}, "run_times": {"this_property": ["r²SCAN single point with force-theorem magnetic anisotropy (19 atoms, 6×6×6 k-mesh, spin-polarised): 1.9 min on 16 vCPUs (AMD EPYC)."]}}